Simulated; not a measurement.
{"formula": "TaB2", "space_group": "I4_1/amd", "property": "Bader charges", "method": {"name": "r²SCAN, with Bader's analysis of the density", "program": "our DFT code", "known_error": "In our tests on over 100 crystals, our DFT code's and VASP's mean charges of an element differed by 0.01 e in the median, and by about 0.3 e at most, in perchlorates, where our DFT code's match a calculation with all the electrons."}, "notes": ["A Bader charge is not an oxidation state: in a salt it's usually smaller, and in an alloy it also counts how the atoms share the space.", "Our own script averages the atoms' charges, and gives any maximum of the density on a bond between two like atoms of a non-metal or metalloid to those atoms.", "Electrons between the atoms, as in an electride, count as an atom's unless the density has a maximum there.", "The values leave out spin–orbit coupling."], "caution": "The crystal's structure or ground state is in some doubt; see the notes after the results.", "values": {"mean_charges_e": {"Ta": 1.57, "B": -0.78}, "mean_basin_volumes_Å3": {"Ta": 11.1, "B": 8.1}}, "structure": {"origin_choice": 2, "cell": {"a": 3.189, "c": 10.739}, "sites": [["Ta", "4a", 0, 0.75, 0.125], ["B", "8e", 0, 0.25, 0.2917]], "relaxed_in": "r²SCAN", "starting_structure": "a calculated one from the Alexandria database"}, "ground_state": {"method": "r²SCAN", "program": "our DFT code", "energy_above_hull_meV_per_atom": 75, "magnetic_order": "none"}, "notes_on_the_results": {"notes": ["The remaining notes are on the crystal's structure and ground state.", "Another structure of this formula, a measured one (COD 1510838) in space group P6/mmm, lies 11 meV per atom below the crystal."]}, "run_times": {"this_property": ["Our DFT code, r²SCAN single point with Bader charges (6 atoms, 1,728 k-points): 15 s on 4 vCPUs (AMD EPYC)."]}}